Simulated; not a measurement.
{"formula": "Ag4HgGe2S7", "space_group": "Cc", "property": "phonon spectrum", "method": {"name": "harmonic phonons by finite displacements in r²SCAN", "program": "The DFT code for the forces and phonopy 4.13 for the dynamical matrices, with our own scripts for the force constants, their interpolation and the sums", "known_error": "In our tests of r²SCAN on insulators without moments, the highest optical frequency at Γ, without any longitudinal shift, was typically 1.3% from the measured one (91 crystals) and the entropy at 298 K 1.2% (62), with nine in ten within about 6 and 4%, but one soft polar mode was 30% too low. Those tests had phonopy's usual interpolation, and not this one, which hasn't been tested against measurement. It's least sure for the softest sound waves, which it can make too stiff or too soft, and so for the displacements, above all in layers, chains or molecules."}, "notes": ["The force constants are from frozen waves at 6 distinct wavevectors, on a superlattice that is at least 13 Å across.", "The LO–TO splitting is from Born charges and ε∞ found by perturbation theory with r²SCAN.", "The optical frequencies at Γ are without the shift of the longitudinal modes.", "The sums over the modes are given whether or not the crystal survives to each temperature, and leave out anharmonicity and thermal expansion.", "An instability between the calculated wavevectors could be missed, as could a weak one to a uniform strain.", "The Debye temperature is that of a Debye spectrum with the same mean frequency, and can lie far from the usual one, which rests on the sound waves.", "Wavevectors q are in the reciprocal axes of the conventional cell.", "The values leave out spin–orbit coupling.", "The remaining notes are on the crystal's structure and ground state.", "r²SCAN puts Cu's and Ag's filled d levels too high, so such a compound's gap is typically 0.6 to 1.1 eV too narrow, and can close."], "structure": {"cell": {"a": 17.621, "b": 6.818, "c": 10.585, "beta": 92.79}, "sites": [["Ag", "4a", 0, 0.1067, 0], ["Ag", "4a", 0.0644, 0.2815, 0.3645], ["Ag", "4a", 0.2144, 0.3136, 0.0716], ["Ag", "4a", 0.2775, 0.1711, 0.4555], ["Hg", "4a", 0.4293, 0.1648, 0.186], ["Ge", "4a", 0.1385, 0.179, 0.7119], ["Ge", "4a", 0.3487, 0.3291, 0.7844], ["S", "4a", 0.0495, 0.3299, 0.8215], ["S", "4a", 0.1074, 0.1254, 0.1683], ["S", "4a", 0.1638, 0.3384, 0.5404], ["S", "4a", 0.2439, 0.1703, 0.8556], ["S", "4a", 0.3147, 0.3594, 0.2522], ["S", "4a", 0.3902, 0.1855, 0.6122], ["S", "4a", 0.4342, 0.2882, 0.9418]], "relaxed_in": "r²SCAN", "starting_structure": "a calculated one from the Materials Project"}, "values": {"has_imaginary_modes": false, "highest_frequency_cm-1": 422, "optical_frequencies_at_gamma_cm-1": [22, 23, 24, 27, 32, 32, 33, 34, 34, 36, 38, 39, 40, 43, 45, 48, 52, 53, 56, 59, 59, 63, 65, 67, 72, 75, 83, 100, 102, 111, 118, 120, 121, 126, 130, 130, 134, 156, 165, 180, 182, 190, 195, 198, 198, 208, 208, 215, 218, 225, 229, 233, 236, 237, 240, 242, 242, 253, 254, 259, 261, 265, 265, 266, 276, 303, 304, 330, 334, 345, 346, 354, 357, 367, 371, 378, 389, 394, 400, 410, 415], "highest_longitudinal_frequency_at_gamma_cm-1": 422, "frequencies_at_zone_boundary_cm-1": {"q = (1/2, 1/2, 0)": [17, 21, 24, 26, 26, 29, 31, 32, 32, 33, 35, 36, 38, 39, 41, 42, 45, 49, 50, 52, 55, 56, 58, 60, 64, 67, 70, 73, 81, 87, 108, 108, 118, 122, 122, 124, 128, 130, 132, 136, 159, 161, 178, 184, 186, 188, 192, 197, 208, 212, 216, 219, 224, 229, 232, 236, 238, 240, 243, 247, 253, 254, 258, 260, 263, 266, 272, 274, 302, 303, 333, 334, 346, 346, 354, 356, 372, 374, 384, 387, 396, 399, 416, 422], "q = (1, 0, 0)": [17, 20, 22, 23, 24, 27, 28, 28, 32, 33, 34, 37, 39, 40, 41, 42, 44, 46, 48, 52, 55, 57, 57, 60, 64, 65, 70, 72, 75, 82, 100, 104, 113, 115, 116, 121, 126, 130, 131, 133, 152, 161, 180, 184, 190, 190, 199, 199, 207, 209, 215, 219, 228, 231, 235, 238, 239, 240, 244, 249, 256, 257, 257, 259, 263, 266, 270, 274, 302, 307, 332, 340, 348, 352, 353, 356, 368, 372, 383, 389, 395, 399, 412, 415], "q = (1/2, 1/2, 1/2)": [19, 20, 24, 26, 28, 28, 30, 32, 33, 34, 34, 36, 37, 38, 42, 43, 47, 49, 50, 51, 54, 55, 59, 62, 64, 64, 72, 73, 81, 87, 108, 110, 117, 121, 123, 126, 127, 131, 133, 135, 159, 161, 177, 183, 188, 188, 194, 196, 207, 211, 218, 219, 226, 227, 231, 236, 236, 239, 244, 247, 252, 255, 256, 262, 264, 266, 271, 274, 302, 303, 333, 334, 345, 347, 354, 356, 372, 372, 386, 388, 396, 398, 419, 420], "q = (0, 0, 1/2)": [20, 20, 23, 23, 25, 25, 28, 28, 33, 33, 34, 34, 36, 36, 43, 43, 46, 46, 51, 51, 56, 56, 58, 58, 64, 64, 69, 69, 75, 75, 106, 106, 111, 111, 119, 119, 130, 130, 134, 134, 161, 161, 182, 182, 192, 192, 199, 199, 207, 207, 218, 218, 227, 227, 235, 235, 239, 239, 241, 241, 255, 255, 260, 260, 265, 265, 274, 274, 305, 305, 332, 332, 346, 346, 356, 356, 371, 371, 386, 386, 400, 400, 415, 415], "q = (1, 0, 1/2)": [21, 21, 22, 22, 28, 28, 31, 31, 32, 32, 35, 35, 38, 38, 40, 40, 43, 43, 50, 50, 56, 56, 58, 58, 66, 66, 72, 72, 77, 77, 104, 104, 116, 116, 119, 119, 126, 126, 130, 130, 157, 157, 184, 184, 189, 189, 200, 200, 207, 207, 218, 218, 229, 229, 233, 233, 239, 239, 248, 248, 256, 256, 258, 258, 263, 263, 273, 273, 304, 304, 335, 335, 348, 348, 354, 354, 372, 372, 386, 386, 398, 398, 414, 414]}, "dispersion_cm-1": {"(ζ, 0, 0)": {"ζ = 0": [0, 0, 0, 22, 23, 24, 27, 32, 32, 33, 33, 34, 37, 38, 39, 40, 43, 45, 49, 52, 54, 56, 59, 59, 63, 65, 67, 72, 75, 83, 101, 102, 111, 118, 121, 121, 126, 130, 130, 135, 156, 165, 180, 182, 190, 195, 198, 199, 208, 210, 215, 219, 225, 233, 236, 237, 239, 242, 242, 244, 254, 258, 259, 261, 265, 265, 267, 276, 303, 307, 330, 339, 346, 354, 354, 358, 367, 371, 383, 389, 394, 400, 411, 415], "ζ = 1/2*": [13, 15, 22, 23, 25, 25, 28, 30, 32, 33, 34, 36, 38, 39, 39, 40, 43, 44, 48, 52, 53, 56, 59, 59, 63, 64, 69, 74, 74, 83, 101, 103, 110, 116, 121, 122, 126, 128, 131, 134, 154, 163, 181, 182, 190, 193, 199, 199, 207, 210, 215, 219, 226, 232, 236, 238, 239, 241, 244, 245, 255, 257, 259, 260, 264, 265, 269, 275, 302, 307, 331, 340, 346, 353, 354, 357, 368, 372, 383, 389, 394, 399, 411, 415], "ζ = 1": [17, 20, 22, 23, 24, 27, 28, 28, 32, 33, 34, 37, 39, 40, 41, 42, 44, 46, 48, 52, 55, 57, 57, 60, 64, 65, 70, 72, 75, 82, 100, 104, 113, 115, 116, 121, 126, 130, 131, 133, 152, 161, 180, 184, 190, 190, 199, 199, 207, 209, 215, 219, 228, 231, 235, 238, 239, 240, 244, 249, 256, 257, 257, 259, 263, 266, 270, 274, 302, 307, 332, 340, 348, 352, 353, 356, 368, 372, 383, 389, 395, 399, 412, 415]}, "(0, ζ, 0)": {"ζ = 0": [0, 0, 0, 23, 24, 25, 27, 32, 32, 33, 34, 34, 37, 38, 39, 40, 43, 45, 48, 52, 53, 56, 59, 59, 63, 65, 67, 73, 75, 83, 100, 110, 114, 118, 120, 121, 126, 130, 130, 134, 156, 165, 181, 182, 190, 195, 198, 200, 208, 209, 216, 218, 226, 229, 236, 237, 238, 240, 242, 243, 253, 255, 259, 263, 265, 265, 266, 276, 303, 304, 331, 334, 345, 346, 355, 357, 367, 378, 378, 391, 394, 404, 410, 422], "ζ = 1/2*": [16, 21, 25, 26, 26, 29, 31, 31, 33, 34, 34, 35, 38, 39, 41, 43, 45, 48, 51, 53, 55, 56, 58, 60, 64, 68, 69, 74, 81, 87, 107, 109, 118, 121, 123, 124, 129, 130, 133, 136, 160, 160, 179, 182, 186, 188, 191, 198, 209, 211, 216, 219, 223, 230, 231, 236, 238, 241, 243, 246, 252, 255, 258, 261, 263, 265, 272, 274, 302, 303, 333, 334, 345, 347, 353, 356, 372, 375, 384, 387, 396, 399, 416, 422], "ζ = 1": [17, 20, 22, 23, 24, 27, 28, 28, 32, 33, 34, 37, 39, 40, 41, 42, 44, 46, 48, 52, 55, 57, 57, 60, 64, 65, 70, 72, 75, 82, 100, 104, 113, 115, 116, 121, 126, 130, 131, 133, 152, 161, 180, 184, 190, 190, 199, 199, 207, 209, 215, 219, 228, 231, 235, 238, 239, 240, 244, 249, 256, 257, 257, 259, 263, 266, 270, 274, 302, 307, 332, 340, 348, 352, 353, 356, 368, 372, 383, 389, 395, 399, 412, 415]}, "(0, 0, ζ)": {"ζ = 0": [0, 0, 0, 22, 24, 25, 27, 32, 32, 33, 33, 34, 37, 38, 40, 41, 43, 45, 49, 52, 53, 56, 59, 59, 63, 65, 67, 72, 75, 83, 102, 104, 111, 120, 121, 123, 126, 130, 130, 134, 157, 165, 180, 182, 190, 195, 198, 198, 208, 209, 215, 221, 225, 229, 233, 237, 237, 240, 242, 242, 254, 254, 259, 261, 265, 266, 270, 276, 303, 307, 330, 334, 346, 347, 354, 357, 371, 371, 383, 389, 399, 400, 415, 415], "ζ = 1/4*": [12, 14, 23, 23, 24, 26, 28, 30, 32, 33, 33, 35, 36, 36, 40, 40, 44, 45, 48, 51, 53, 56, 59, 59, 62, 66, 68, 72, 75, 79, 104, 104, 110, 117, 120, 121, 128, 130, 132, 134, 158, 164, 181, 182, 190, 194, 199, 199, 207, 209, 216, 220, 225, 228, 234, 236, 238, 240, 242, 242, 254, 255, 259, 260, 265, 265, 271, 275, 304, 307, 331, 333, 346, 346, 354, 357, 371, 371, 384, 388, 399, 400, 415, 415], "ζ = 1/2": [20, 20, 23, 23, 25, 25, 28, 28, 33, 33, 34, 34, 36, 36, 43, 43, 46, 46, 51, 51, 56, 56, 58, 58, 64, 64, 69, 69, 75, 75, 106, 106, 111, 111, 119, 119, 130, 130, 134, 134, 161, 161, 182, 182, 192, 192, 199, 199, 207, 207, 218, 218, 227, 227, 235, 235, 239, 239, 241, 241, 255, 255, 260, 260, 265, 265, 274, 274, 305, 305, 332, 332, 346, 346, 356, 356, 371, 371, 386, 386, 400, 400, 415, 415]}}, "density_of_states": {"bin_width_cm-1": 25, "percent_of_modes": [4, 18, 11, 2, 7, 5, 2, 7, 5, 9, 9, 0, 2, 5, 5, 5, 3]}, "mean_frequency_cm-1": 175, "mean_frequency_by_element_cm-1": {"Ag": 66, "Hg": 52, "Ge": 200, "S": 247}, "debye_temperature_of_the_mean_frequency_K": 335, "widest_gap_cm-1": 26, "branch_groups": [{"branches": 30, "range_cm-1": [0, 87], "kinetic_energy_percent": {"Ag": 67, "Hg": 18}}, {"branches": 10, "range_cm-1": [100, 136], "kinetic_energy_percent": {"Ge": 47, "S": 29, "Ag": 21}}, {"branches": 2, "range_cm-1": [152, 165], "kinetic_energy_percent": {"Ge": 56, "S": 34}}, {"branches": 26, "range_cm-1": [177, 276], "kinetic_energy_percent": {"S": 89}}, {"branches": 2, "range_cm-1": [302, 309], "kinetic_energy_percent": {"S": 86, "Ge": 14}}, {"branches": 6, "range_cm-1": [330, 359], "kinetic_energy_percent": {"S": 85, "Ge": 15}}, {"branches": 8, "range_cm-1": [367, 422], "kinetic_energy_percent": {"S": 70, "Ge": 30}}], "zero_point_energy_meV_per_atom": 32.5, "vibrational_free_energy_meV_per_atom": {"50 K": 31, "100 K": 24, "200 K": -1, "298 K": -36, "600 K": -186, "1000 K": -443}, "vibrational_entropy_J_per_K_mol_atoms": {"50 K": 8.6, "100 K": 17.1, "200 K": 29.9, "298 K": 38.7, "600 K": 55.4, "1000 K": 67.9}, "isochoric_heat_capacity_J_per_K_mol_atoms": {"50 K": 9.5, "100 K": 15.4, "200 K": 21.1, "298 K": 23.0, "600 K": 24.4, "1000 K": 24.8}, "isochoric_specific_heat_at_298_K_J_per_g_K": 0.321, "mean_on_site_force_constant_N_per_m": {"Ag": 44, "Hg": 65, "Ge": 236, "S": 132}, "rms_displacement_along_one_axis_at_298_K_Å": {"Ag": 0.201, "Hg": 0.199, "Ge": 0.11, "S": 0.137}, "rms_displacement_along_one_axis_at_0_K_Å": {"Ag": 0.058, "Hg": 0.05, "Ge": 0.043, "S": 0.056}, "rms_displacement_by_axis_at_298_K_Å": {"Ag": {"a": 0.192, "b": 0.219, "c": 0.19}, "Hg": {"a": 0.164, "b": 0.197, "c": 0.231}, "Ge": {"a": 0.108, "b": 0.11, "c": 0.111}, "S": {"a": 0.139, "b": 0.141, "c": 0.132}}}, "ground_state": {"method": "r²SCAN", "program": "dft", "energy_above_hull_meV_per_atom": 3, "magnetic_order": "none"}, "notes_on_the_results": {"notes": ["For the interpolation, each force constant, apart from the dipoles' part, which is summed by Ewald's method, is shared among its pair's periodic images, with weights that fall as the seventh power of their distance, and the shares are then adjusted to meet Born and Huang's conditions of rotational invariance and zero stress. That leaves the modes at the superlattice's own wavevectors as they were calculated.", "The zone's boundary is listed only where a wave doubles the cell. The softest mode there has 52% of its kinetic energy on Hg and 39% on Ag. Hg moves furthest.", "The dispersion's lines are in the reciprocal axes of the conventional cell, and run from Γ up to the wave that doubles the primitive cell. A point with * is interpolated, which is least sure for the lowest branches, and can make a real mode imaginary, or an imaginary one real. At ζ = 0 the longitudinal modes have their shift for that direction."]}, "run_times": {"this_property": ["r²SCAN single point, 379 runs: from 36 s (28 atoms, 96 k-points) to 4.8 min (56 atoms, 48 k-points) on 16 vCPUs, summing to 13 h.", "r²SCAN DFPT permittivity and Born charges with their ground state (28 atoms, 45 k-points, 144-point k-mesh for the density and further k-points of its own for the field's response): 8.1 min on 16 vCPUs (AMD EPYC).", "phonopy, phonon spectrum and thermal properties from given force constants (28 atoms): 10 s on 4 vCPUs (AMD EPYC).", "phonopy, phonon spectrum and thermal properties from given force constants (28 atoms): 94 s on 1 vCPU (Intel Xeon).", "phonopy, phonon density of states from given force constants (28 atoms): 30 s on 1 vCPU (Intel Xeon).", "phonopy, phonon dispersion from given force constants (28 atoms): 1 s on 1 vCPU (Intel Xeon).", "Together these used 215 vCPU-hours."]}}